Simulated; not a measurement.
{"formula": "Ca2In3Ga", "space_group": "Pmm2", "property": "electric field gradients and quadrupole couplings", "method": {"name": "r²SCAN", "program": "dft", "known_error": "In our tests on 74 crystals, 83 quadrupole couplings of various elements lay typically 10% from the measured ones, and within 25% four times in five, though small ones can be far off."}, "notes": ["The gradients are for atoms at rest. Vzz is the tensor's principal value of largest size. A coupling is the size of eQVzz/h, for the isotope's tabulated quadrupole moment Q (Stone, IAEA, INDC(NDS)-0833, 2021). A site's number counts its element's sites in the structure's order.", "Spin–orbit coupling is left out, which can move the gradients at and beside In. In our tests it moved some heavy elements' by next to nothing, and Bi's in Bi₂Se₃ by over half."], "structure": {"cell": {"a": 3.909, "b": 4.789, "c": 8.298}, "sites": [["Ca", "1a", 0, 0, 0], ["Ca", "1b", 0, 0.5, 0.4836], ["In", "1c", 0.5, 0, 0.3176], ["In", "1c", 0.5, 0, 0.6595], ["In", "1d", 0.5, 0.5, 0.8367], ["Ga", "1d", 0.5, 0.5, 0.1607]], "relaxed_in": "r²SCAN", "starting_structure": "a calculated one from the Alexandria database"}, "values": {"sites": {"Ca1": {"Vzz_1e21_V_per_m2": 0.39, "asymmetry": 0.32, "isotope": "43Ca", "quadrupole_coupling_size_MHz": 0.389, "highest_NQR_line_MHz": 0.082}, "Ca2": {"Vzz_1e21_V_per_m2": 0.39, "asymmetry": 0.27, "isotope": "43Ca", "quadrupole_coupling_size_MHz": 0.387, "highest_NQR_line_MHz": 0.082}, "In1": {"Vzz_1e21_V_per_m2": 7.58, "asymmetry": 0.1, "isotope": "115In", "quadrupole_coupling_size_MHz": 142, "highest_NQR_line_MHz": 23.6}, "In2": {"Vzz_1e21_V_per_m2": 10.7, "asymmetry": 0.11, "isotope": "115In", "quadrupole_coupling_size_MHz": 199, "highest_NQR_line_MHz": 33.2}, "In3": {"Vzz_1e21_V_per_m2": 11.1, "asymmetry": 0.09, "isotope": "115In", "quadrupole_coupling_size_MHz": 207, "highest_NQR_line_MHz": 34.4}, "Ga": {"Vzz_1e21_V_per_m2": 5.12, "asymmetry": 0.23, "Vzz_axis": "along a", "isotope": "69Ga", "quadrupole_coupling_size_MHz": 21.2, "highest_NQR_line_MHz": 10.7}}}, "ground_state": {"method": "r²SCAN", "program": "dft", "energy_above_hull_meV_per_atom": 108, "magnetic_order": "none"}, "notes_on_the_results": {"notes": ["By Löwdin's projections, Ga's p orbital along the axis of Vzz holds 0.76 electrons, and the two across it 0.79 each on average. These counts move charge from anions to cations, so they compare only between sites with like neighbours, and to about 0.03 electron. In our tests an imbalance of under 0.2 electron followed the gradient poorly.", "At Ca1, Ca2, In1, In2 and In3, a coarser mesh of k-points may change the gradient by up to a quarter, or by 0.04 × 10²¹ V/m² where it is small."]}, "run_times": {"this_property": ["r²SCAN single point with electric field gradients (6 atoms, 2,520 k-points): 32 s on 16 vCPUs (Intel Xeon).", "r²SCAN single point with electric field gradients (6 atoms, 1,200 k-points): 50 s on 4 vCPUs (Intel Xeon).", "r²SCAN single point (6 atoms, 550 k-points): 38 s on 4 vCPUs (Intel Xeon).", "Together these used 14 vCPU-minutes."]}}